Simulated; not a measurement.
{"molecule": "CuCp(NMe3)", "what": "The cross section and rate for the ionisation of (cyclopentadienyl)(trimethylamine)copper by electrons, with its polarisability, in the gas", "formula": "C8H14CuN", "ligands": {"Cp": "cyclopentadienyl", "NMe3": "trimethylamine"}, "about": "Each species is calculated as one molecule in vacuum, in its lowest form found. Molecules are chosen to fill series, and some have never been made.", "series": ["The ions of MCp(NMe3), in the gas", "The ions of Cu(NMe3)X, in the gas", "The ions of CuCpL (L neutral), in the gas"], "method": {"structure": "The lowest form found of the neutral, a singlet, from starts that the learned potential OrbMol-v2 proposed. It was relaxed in ωB97X-D3(BJ), in PySCF.", "cross_section": "The binary-encounter-Bethe (BEB) model of Kim and Rudd (Phys. Rev. A 50, 3954), a formula with no fitted constant, on the binding and kinetic energies of Hartree–Fock orbitals from PySCF 2.15.1. Those are in def2-TZVP. The level with the largest share (91%) of the orbital that ωB97X-D3(BJ)'s ion lacks is moved to ωB97M-V's vertical ionisation energy, as is any that lies above that, and the others keep Hartree–Fock's energies, which are often too deep. The rates depend strongly on those levels, so they're rougher than the peak. It's the total over all the ions that a collision gives, but leaves out excitation followed by autoionisation. Orbitals of like energies are listed together. Atoms beyond Ne have that basis uncontracted, and SBKJC core potentials, after Huo and Kim (Chem. Phys. Lett. 319, 576). Ionisation from those cores is left out.", "on_G₀W₀'s_levels": "The same sum, on ωB97X-D3(BJ)'s orbitals in that basis, with their binding energies from PySCF's G₀W₀ (density-fitted, by analytic continuation), and with no level moved. Each estimates a band of the photoelectron spectrum, without spin–orbit coupling, though beyond about 20 eV a real band often breaks up into satellites. Levels that DFT puts deeper than 40 eV only keep DFT's energies, and are marked so. A level's make-up is Löwdin's, in the free atoms' orbitals.", "dipole_and_polarisability": "ωB97M-V without its VV10 term, in PySCF, with all electrons in x2c-TZVPPall and diffuse functions. The polarisability is the electronic part alone, from the dipole in small static fields."}, "checks_against_measurements": ["On 1 measured peak cross section of a transition metal's compound, BEB on Hartree–Fock's levels is off by 0.30 Å² (2.0%), but that is too few to judge. BEB on G₀W₀'s levels is off by 9.7%.", "The rates, and the cross sections away from the peak, aren't checked.", "On 23 measured first photoelectron bands of transition metals' compounds (mostly closed shells), G₀W₀ is off by a mean of 0.25 eV (2.6%) and at most 0.7 eV, which passes the limit of 5% that was set beforehand. Their deeper levels aren't checked.", "On 16 measured polarisabilities (of hydrides, halides, three metallocenes and OsO4), ωB97M-V is off by a mean of 0.31 Å³ (3.6%), which passes the limit of 6% that was set beforehand, as do its trends. It had no case like this one, so this counts as unchecked."], "doubts": ["Some of these results are doubtful; see the notes after them."], "vertical_ionisation_energy_eV": {"ωB97M-V": 6.74, "PBE0-D3(BJ)": 6.59, "r²SCAN-D4": 6.5, "B2GP-PLYP-D3(BJ)": 7.6}, "Hartree–Fock_orbitals_[binding_eV,kinetic_eV,electrons]": [[7.1, 47.2, 4, "moved to the ionisation energy"], [10.4, 151.1, 2], [12.2, 238.1, 4], [12.4, 203.3, 4], [12.8, 99.5, 2], [13.2, 49.3, 4], [13.7, 53.8, 2], [14.1, 61.5, 4], [14.5, 38.8, 4], [14.9, 29.5, 2], [15.8, 30.7, 4], [18.0, 32.0, 4], [18.1, 27.7, 2], [18.8, 29.5, 2], [19.0, 35.9, 4], [23.0, 39.0, 2], [24.9, 41.4, 4], [26.7, 36.9, 4], [30.6, 37.9, 2], [34.5, 46.5, 2], [90.9, 137.2, 6], [139.6, 72.0, 2], [305.4, 435.9, 16], [424.8, 602.0, 2]], "BEB_cross_section_Å²": {"8 eV": 0.652, "10 eV": 1.67, "12 eV": 2.57, "15 eV": 4.31, "20 eV": 8.6, "30 eV": 15.7, "50 eV": 22.3, "70 eV": 24.1, "100 eV": 24.1, "200 eV": 20.0, "500 eV": 12.4, "1000 eV": 7.72}, "its_peak": {"eV": 82, "Å²": 24.3}, "BEB_rate_coefficient_for_Maxwellian_electrons_m³_per_s": {"kT = 2 eV": {"value": 1.8e-15, "with_the_methods'_highest_and_lowest_ionisation_energies": [1e-15, 2.1e-15]}, "kT = 3 eV": {"value": 8.5e-15, "with_the_methods'_highest_and_lowest_ionisation_energies": [5.9e-15, 9.4e-15]}, "kT = 5 eV": {"value": 3.8e-14, "with_the_methods'_highest_and_lowest_ionisation_energies": [3.1e-14, 4.1e-14]}, "kT = 10 eV": {"value": 1.7e-13, "with_the_methods'_highest_and_lowest_ionisation_energies": [1.5e-13, 1.8e-13]}}, "on_G₀W₀'s_levels": {"G₀W₀_levels_[binding_eV,kinetic_eV,electrons,make-up]": [[6.7, 88.2, 4, "77% C 2p, 20% Cu 3d"], [7.9, 199.4, 2, "71% Cu 3d"], [8.6, 252.2, 4, "98% Cu 3d"], [9.2, 191.3, 4, "72% Cu 3d, 25% C 2p"], [11.2, 76.2, 2, "41% N 2p"], [12.0, 38.1, 4, "78% C 2p"], [12.4, 29.0, 2, "86% C 2p"], [12.7, 42.5, 4, "66% C 2p, 26% H 1s"], [13.8, 35.7, 4, "51% C 2p, 30% H 1s"], [14.1, 30.2, 2, "58% C 2p, 41% H 1s"], [14.9, 29.6, 4, "59% C 2p, 34% H 1s"], [16.4, 27.4, 2, "56% C 2p, 30% H 1s"], [16.8, 32.6, 4, "49% C 2p, 23% H 1s"], [16.9, 36.5, 4, "48% C 2p, 25% C 2s"], [17.2, 28.4, 2, "47% C 2p, 26% N 2p"], [20.7, 39.8, 2, "36% H 1s, 24% C 2s"], [21.3, 42.1, 4, "55% C 2s, 29% C 2p"], [23.8, 38.0, 4, "47% C 2s, 30% H 1s"], [25.7, 38.5, 2, "64% C 2s, 25% C 2p"], [29.7, 47.4, 2, "44% N 2s, 25% C 2s"], [77.8, 137.1, 6, "100% Cu 3p", "DFT's"], [121.6, 71.9, 2, "99% Cu 3s", "DFT's"], [279.4, 435.5, 16, "99% C 1s", "DFT's"], [393.9, 601.5, 2, "100% N 1s", "DFT's"]], "BEB_cross_section_Å²": {"8 eV": 0.405, "10 eV": 1.31, "12 eV": 2.32, "15 eV": 4.9, "20 eV": 10.4, "30 eV": 18.8, "50 eV": 26.1, "70 eV": 28.1, "100 eV": 27.9, "200 eV": 23.2, "500 eV": 14.4, "1000 eV": 8.96}, "its_peak": {"eV": 81, "Å²": 28.2}, "BEB_rate_coefficient_for_Maxwellian_electrons_m³_per_s": {"kT = 2 eV": 1.6e-15, "kT = 3 eV": 8.4e-15, "kT = 5 eV": 4.3e-14, "kT = 10 eV": 2e-13}, "agreement": "Its first level, at 6.72 eV, is 1% below ωB97M-V's vertical ionisation energy without its spin–orbit shift. Its peak is 16% above that on Hartree–Fock's levels, and its rate at kT = 3 eV is 1% below theirs."}, "in_ωB97M-V": {"dipole_moment_D": 5.93, "mean_polarisability_Å³": 18.6}, "atoms_in_ωB97X-D3(BJ)_Å": "Cu 0.000 0.000 0.000; C 1.464 -1.256 1.101; C 1.443 0.047 1.682; C 1.877 0.978 0.692; C 2.169 0.250 -0.499; C 1.913 -1.130 -0.247; H 1.218 -2.189 1.610; H 1.181 0.284 2.714; H 2.000 2.053 0.833; H 2.553 0.671 -1.429; H 2.066 -1.949 -0.951; C -2.099 -0.694 -1.773; N -1.861 0.241 -0.660; C -2.029 1.626 -1.129; C -2.809 -0.034 0.432; H -1.955 -1.725 -1.421; H -3.126 -0.584 -2.171; H -1.376 -0.496 -2.576; H -1.835 2.319 -0.300; H -3.055 1.794 -1.512; H -1.307 1.831 -1.930; H -2.616 0.654 1.266; H -2.667 -1.063 0.790; H -3.855 0.091 0.091", "notes_on_the_results": {"doubts": ["The double hybrid lies 0.86 eV outside the other functionals' range for the vertical ionisation energy. Either side may be wrong, as where one determinant describes a species badly."]}, "run_times": ["ωB97X-D3(BJ) relaxations of a neutral species, with its vibrations, and its single points in four functionals and with spin–orbit coupling, and its ions at that structure, its Hartree–Fock orbitals and its dipole in small fields, in PySCF (24 atoms): 1,359 s on 16 vCPUs (AMD EPYC).", "ωB97X-D3(BJ) single points of a neutral and its cation, with the neutral's Hartree–Fock orbitals and G0W0 levels, in PySCF (24 atoms): 266 s on 16 vCPUs (AMD EPYC)."]}